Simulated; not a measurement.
{"material": "amorphous Ho₀.₉Ga₀.₁O₁.₅ on GaN", "family": "amorphous insulators on GaN and silicon carbide", "design": {"channel": "GaN", "host": "Ho", "guest": "Ga", "share": 0.1, "nitrogen": 0}, "what": "one periodic stack of amorphous Ho₀.₉Ga₀.₁O₁.₅ and GaN(0001), with two interfaces", "formula": "Ga124Ho38H18N120O72", "method": "Quenched from the melt with the learned potential PET-MAD, and partly relaxed in r²SCAN (our DFT code) with the channel's inner planes held. The barriers use this stack's line-up, HSE06 edges for the channel, and dielectric-dependent PBE0 edges for the vibrating glass. The channel is two mirrored halves, whose backs are capped with hydrogen and face each other across a gap.", "check_against_measurements": {"summary": "Barriers for holes were compared with 18 photoemission values from three groups, mostly of simple oxides on GaN. A change of insulator within one group's values was 0.63 eV off, against 1.03 eV for predicting no change, but among the metal oxides alone it was hardly better than predicting no change. Barriers for electrons failed the same check (1.6 eV off, no better than no change), and oxynitrides, the interface's own dipole and the other properties are unchecked.", "properties": {"barrier for holes": {"bar": "missed, with an error in a change of 0.63 eV, where 0.5 was allowed and predicting no change gives 1.03", "least_change_taken_as_resolved": "0.65 eV"}}, "failed": {"barrier for electrons": "an error in a change of 1.63 eV, against a bar of 0.50 and 1.60 for predicting no change"}}, "known_limit": "Against 12 measured cases on GaN and SiC, ten of this method's conduction edges were within about 0.8 eV, as often high as low. MgO's was about 3 eV too low, and that of an oxide of Al and Ti 1.5 eV too high. So a change in the barrier for electrons between insulators was no better than predicting none. Where our DFT code holds a lanthanide's 4f shell in the core, it uses pslibrary's PAW files with an added f projector. That projector was set by agreement with VASP, so a repeat in VASP isn't wholly independent.", "caveats": ["The learned potential treated Ho as Y. DFT has Ho with its 4f shell in the core, so the edges leave out any 4f levels.", "By our own rule, a cell is partly crystallised if its cations' strongest Bragg peak is over half a perfect crystal's. Glassy ones have 0.15 to 0.4 of it, and some lie between.", "The hybrid's gaps of these glasses can miss those of real films by about 2 eV either way. Silica's is 9.9 eV against a measured 8.9 (Afanas'ev and Stesmans, 2000), and MgO's barriers on GaN are 2.3 eV for holes and 0.1 for electrons, against a measured 1.2 and 2.8 (Supardan and colleagues, 2019)."], "quench_ps": 13.8, "partly_crystallised": false, "strongest_bragg_peak_of_the_cations": 0.39, "barriers_ev": {"electrons": 1.613, "holes": 0.748}, "r2scan_gap_at_one_k_point_ev": 1.804, "largest_force_left_ev_angstrom": 0.09, "structure_from_learned_potential": {"lattice_angstrom": [[9.567, 5.524, 0.0], [-9.567, 5.524, 0.0], [0.0, 0.0, 48.35]], "sites_fractional": [["Ga", 0.9997, 0.5019, 0.5733], ["Ga", 0.1688, 0.8348, 0.5825], ["Ga", 0.9932, 0.9967, 0.5827], ["Ga", 0.1737, 0.34, 0.5802], ["Ga", 0.3342, 0.6669, 0.5811], ["Ga", 0.332, 0.1685, 0.5731], ["Ga", 0.503, 0.5046, 0.5803], ["Ga", 0.6565, 0.8343, 0.5788], ["Ga", 0.5007, 0.0088, 0.5818], ["Ga", 0.6703, 0.339, 0.5818], ["Ga", 0.8371, 0.6781, 0.5831], ["Ga", 0.8348, 0.1646, 0.5794], ["N", 0.1674, 0.6687, 0.567], ["N", 0.3319, 0.0014, 0.5668], ["N", 0.162, 0.1654, 0.5675], ["N", 0.3376, 0.5039, 0.5662], ["N", 0.4903, 0.8387, 0.5661], ["N", 0.5023, 0.3348, 0.567], ["N", 0.6694, 0.6705, 0.5671], ["N", 0.8316, 0.9981, 0.5664], ["N", 0.6698, 0.1723, 0.5676], ["N", 0.8341, 0.5077, 0.5676], ["N", 0.0043, 0.8375, 0.568], ["N", 0.0029, 0.3354, 0.5668], ["Ga", 0.169, 0.6689, 0.5262], ["Ga", 0.3335, 0.9979, 0.5262], ["Ga", 0.1637, 0.1656, 0.5262], ["Ga", 0.3345, 0.5013, 0.5265], ["Ga", 0.4986, 0.8342, 0.5265], ["Ga", 0.5019, 0.3351, 0.5261], ["Ga", 0.6676, 0.6675, 0.527], ["Ga", 0.8332, 0.999, 0.5265], ["Ga", 0.6668, 0.167, 0.5271], ["Ga", 0.8316, 0.5015, 0.5264], ["Ga", 0.0005, 0.8339, 0.5277], ["Ga", 0.0004, 0.3322, 0.5258], ["N", 0.0, 0.5, 0.5133], ["N", 0.1667, 0.8333, 0.5133], ["N", 0.0, 0.0, 0.5133], ["N", 0.1667, 0.3333, 0.5133], ["N", 0.3333, 0.6667, 0.5133], ["N", 0.3333, 0.1667, 0.5133], ["N", 0.5, 0.5, 0.5133], ["N", 0.6667, 0.8333, 0.5133], ["N", 0.5, 0.0, 0.5133], ["N", 0.6667, 0.3333, 0.5133], ["N", 0.8333, 0.6667, 0.5133], ["N", 0.8333, 0.1667, 0.5133], ["Ga", 0.0, 0.5, 0.4729], ["Ga", 0.1667, 0.8333, 0.4729], ["Ga", 0.0, 0.0, 0.4729], ["Ga", 0.1667, 0.3333, 0.4729], ["Ga", 0.3333, 0.6667, 0.4729], ["Ga", 0.3333, 0.1667, 0.4729], ["Ga", 0.5, 0.5, 0.4729], ["Ga", 0.6667, 0.8333, 0.4729], ["Ga", 0.5, 0.0, 0.4729], ["Ga", 0.6667, 0.3333, 0.4729], ["Ga", 0.8333, 0.6667, 0.4729], ["Ga", 0.8333, 0.1667, 0.4729], ["N", 0.1667, 0.6667, 0.4596], ["N", 0.3333, 1.0, 0.4596], ["N", 0.1667, 0.1667, 0.4596], ["N", 0.3333, 0.5, 0.4596], ["N", 0.5, 0.8333, 0.4596], ["N", 0.5, 0.3333, 0.4596], ["N", 0.6667, 0.6667, 0.4596], ["N", 0.8333, 1.0, 0.4596], ["N", 0.6667, 0.1667, 0.4596], ["N", 0.8333, 0.5, 0.4596], ["N", 0.0, 0.8333, 0.4596], ["N", 1.0, 0.3333, 0.4596], ["Ga", 0.1667, 0.6667, 0.4192], ["Ga", 0.3333, 1.0, 0.4192], ["Ga", 0.1667, 0.1667, 0.4192], ["Ga", 0.3333, 0.5, 0.4192], ["Ga", 0.5, 0.8333, 0.4192], ["Ga", 0.5, 0.3333, 0.4192], ["Ga", 0.6667, 0.6667, 0.4192], ["Ga", 0.8333, 1.0, 0.4192], ["Ga", 0.6667, 0.1667, 0.4192], ["Ga", 0.8333, 0.5, 0.4192], ["Ga", 0.0, 0.8333, 0.4192], ["Ga", 1.0, 0.3333, 0.4192], ["N", 0.0, 0.5, 0.4059], ["N", 0.1667, 0.8333, 0.4059], ["N", 0.0, 0.0, 0.4059], ["N", 0.1667, 0.3333, 0.4059], ["N", 0.3333, 0.6667, 0.4059], ["N", 0.3333, 0.1667, 0.4059], ["N", 0.5, 0.5, 0.4059], ["N", 0.6667, 0.8333, 0.4059], ["N", 0.5, 0.0, 0.4059], ["N", 0.6667, 0.3333, 0.4059], ["N", 0.8333, 0.6667, 0.4059], ["N", 0.8333, 0.1667, 0.4059], ["Ga", 0.0, 0.5, 0.3654], ["Ga", 0.1667, 0.8333, 0.3654], ["Ga", 0.0, 0.0, 0.3654], ["Ga", 0.1667, 0.3333, 0.3654], ["Ga", 0.3333, 0.6667, 0.3654], ["Ga", 0.3333, 0.1667, 0.3654], ["Ga", 0.5, 0.5, 0.3654], ["Ga", 0.6667, 0.8333, 0.3654], ["Ga", 0.5, 0.0, 0.3654], ["Ga", 0.6667, 0.3333, 0.3654], ["Ga", 0.8333, 0.6667, 0.3654], ["Ga", 0.8333, 0.1667, 0.3654], ["N", 0.1667, 0.6667, 0.3522], ["N", 0.3333, 1.0, 0.3522], ["N", 0.1667, 0.1667, 0.3522], ["N", 0.3333, 0.5, 0.3522], ["N", 0.5, 0.8333, 0.3522], ["N", 0.5, 0.3333, 0.3522], ["N", 0.6667, 0.6667, 0.3522], ["N", 0.8333, 1.0, 0.3522], ["N", 0.6667, 0.1667, 0.3522], ["N", 0.8333, 0.5, 0.3522], ["N", 0.0, 0.8333, 0.3522], ["N", 1.0, 0.3333, 0.3522], ["H", 0.3333, 1.0, 0.3311], ["H", 0.1667, 0.1667, 0.3311], ["H", 0.3333, 0.5, 0.3311], ["H", 0.5, 0.8333, 0.3311], ["H", 0.6667, 0.6667, 0.3311], ["H", 0.6667, 0.1667, 0.3311], ["H", 0.8333, 0.5, 0.3311], ["H", 0.0, 0.8333, 0.3311], ["H", 1.0, 0.3333, 0.3311], ["Ga", 0.9966, 0.4959, 0.9976], ["Ga", 0.1708, 0.8406, 0.9971], ["Ga", 0.9996, 0.999, 0.0073], ["Ga", 0.1669, 0.3314, 0.9999], ["Ga", 0.3331, 0.666, 0.0064], ["Ga", 0.3351, 0.1677, 0.9985], ["Ga", 0.5029, 0.5032, 0.9999], ["Ga", 0.6646, 0.8281, 0.9986], ["Ga", 0.4993, 0.0007, 0.9999], ["Ga", 0.6617, 0.3266, 0.999], ["Ga", 0.8302, 0.6619, 0.9997], ["Ga", 0.8365, 0.1686, 0.9981], ["N", 0.1646, 0.6681, 0.0112], ["N", 0.3338, 0.0016, 0.0133], ["N", 0.1673, 0.1655, 0.0139], ["N", 0.3331, 0.499, 0.0139], ["N", 0.5013, 0.8323, 0.0135], ["N", 0.4983, 0.3346, 0.0132], ["N", 0.6686, 0.6677, 0.0137], ["N", 0.8306, 0.9979, 0.0128], ["N", 0.6691, 0.1632, 0.0133], ["N", 0.8327, 0.4975, 0.0127], ["N", 0.9992, 0.8301, 0.0129], ["N", 0.001, 0.3333, 0.013], ["Ga", 0.1643, 0.6667, 0.0534], ["Ga", 0.3335, 0.0006, 0.0532], ["Ga", 0.1692, 0.1683, 0.0544], ["Ga", 0.3337, 0.4984, 0.0544], ["Ga", 0.5018, 0.835, 0.0542], ["Ga", 0.5005, 0.3334, 0.0532], ["Ga", 0.667, 0.6669, 0.0536], ["Ga", 0.8311, 0.0002, 0.054], ["Ga", 0.6673, 0.1667, 0.0532], ["Ga", 0.8328, 0.499, 0.053], ["Ga", 0.9999, 0.8311, 0.054], ["Ga", 0.9994, 0.3333, 0.0531], ["N", 0.0, 0.5, 0.067], ["N", 0.1667, 0.8333, 0.067], ["N", 0.0, 0.0, 0.067], ["N", 0.1667, 0.3333, 0.067], ["N", 0.3333, 0.6667, 0.067], ["N", 0.3333, 0.1667, 0.067], ["N", 0.5, 0.5, 0.067], ["N", 0.6667, 0.8333, 0.067], ["N", 0.5, 0.0, 0.067], ["N", 0.6667, 0.3333, 0.067], ["N", 0.8333, 0.6667, 0.067], ["N", 0.8333, 0.1667, 0.067], ["Ga", 0.0, 0.5, 0.1074], ["Ga", 0.1667, 0.8333, 0.1074], ["Ga", 0.0, 0.0, 0.1074], ["Ga", 0.1667, 0.3333, 0.1074], ["Ga", 0.3333, 0.6667, 0.1074], ["Ga", 0.3333, 0.1667, 0.1074], ["Ga", 0.5, 0.5, 0.1074], ["Ga", 0.6667, 0.8333, 0.1074], ["Ga", 0.5, 0.0, 0.1074], ["Ga", 0.6667, 0.3333, 0.1074], ["Ga", 0.8333, 0.6667, 0.1074], ["Ga", 0.8333, 0.1667, 0.1074], ["N", 0.1667, 0.6667, 0.1207], ["N", 0.3333, 1.0, 0.1207], ["N", 0.1667, 0.1667, 0.1207], ["N", 0.3333, 0.5, 0.1207], ["N", 0.5, 0.8333, 0.1207], ["N", 0.5, 0.3333, 0.1207], ["N", 0.6667, 0.6667, 0.1207], ["N", 0.8333, 1.0, 0.1207], ["N", 0.6667, 0.1667, 0.1207], ["N", 0.8333, 0.5, 0.1207], ["N", 0.0, 0.8333, 0.1207], ["N", 1.0, 0.3333, 0.1207], ["Ga", 0.1667, 0.6667, 0.1611], ["Ga", 0.3333, 1.0, 0.1611], ["Ga", 0.1667, 0.1667, 0.1611], ["Ga", 0.3333, 0.5, 0.1611], ["Ga", 0.5, 0.8333, 0.1611], ["Ga", 0.5, 0.3333, 0.1611], ["Ga", 0.6667, 0.6667, 0.1611], ["Ga", 0.8333, 1.0, 0.1611], ["Ga", 0.6667, 0.1667, 0.1611], ["Ga", 0.8333, 0.5, 0.1611], ["Ga", 0.0, 0.8333, 0.1611], ["Ga", 1.0, 0.3333, 0.1611], ["N", 0.0, 0.5, 0.1744], ["N", 0.1667, 0.8333, 0.1744], ["N", 0.0, 0.0, 0.1744], ["N", 0.1667, 0.3333, 0.1744], ["N", 0.3333, 0.6667, 0.1744], ["N", 0.3333, 0.1667, 0.1744], ["N", 0.5, 0.5, 0.1744], ["N", 0.6667, 0.8333, 0.1744], ["N", 0.5, 0.0, 0.1744], ["N", 0.6667, 0.3333, 0.1744], ["N", 0.8333, 0.6667, 0.1744], ["N", 0.8333, 0.1667, 0.1744], ["Ga", 0.0, 0.5, 0.2149], ["Ga", 0.1667, 0.8333, 0.2149], ["Ga", 0.0, 0.0, 0.2149], ["Ga", 0.1667, 0.3333, 0.2149], ["Ga", 0.3333, 0.6667, 0.2149], ["Ga", 0.3333, 0.1667, 0.2149], ["Ga", 0.5, 0.5, 0.2149], ["Ga", 0.6667, 0.8333, 0.2149], ["Ga", 0.5, 0.0, 0.2149], ["Ga", 0.6667, 0.3333, 0.2149], ["Ga", 0.8333, 0.6667, 0.2149], ["Ga", 0.8333, 0.1667, 0.2149], ["N", 0.1667, 0.6667, 0.2281], ["N", 0.3333, 1.0, 0.2281], ["N", 0.1667, 0.1667, 0.2281], ["N", 0.3333, 0.5, 0.2281], ["N", 0.5, 0.8333, 0.2281], ["N", 0.5, 0.3333, 0.2281], ["N", 0.6667, 0.6667, 0.2281], ["N", 0.8333, 1.0, 0.2281], ["N", 0.6667, 0.1667, 0.2281], ["N", 0.8333, 0.5, 0.2281], ["N", 0.0, 0.8333, 0.2281], ["N", 1.0, 0.3333, 0.2281], ["H", 0.3333, 1.0, 0.2492], ["H", 0.1667, 0.1667, 0.2492], ["H", 0.3333, 0.5, 0.2492], ["H", 0.5, 0.8333, 0.2492], ["H", 0.6667, 0.6667, 0.2492], ["H", 0.6667, 0.1667, 0.2492], ["H", 0.8333, 0.5, 0.2492], ["H", 0.0, 0.8333, 0.2492], ["H", 1.0, 0.3333, 0.2492], ["O", 0.9731, 0.9875, 0.6208], ["O", 0.9953, 0.339, 0.7809], ["O", 0.2982, 0.9072, 0.6747], ["O", 0.1937, 0.341, 0.6172], ["O", 0.6252, 0.2195, 0.859], ["O", 0.4128, 0.59, 0.7437], ["Ho", 0.3877, 0.1394, 0.6675], ["Ho", 0.3029, 0.5398, 0.8745], ["O", 0.0751, 0.3119, 0.7257], ["Ho", 0.7034, 0.194, 0.641], ["O", 0.2884, 0.3139, 0.7728], ["O", 0.7887, 0.8047, 0.9144], ["Ho", 0.6977, 0.7468, 0.8733], ["O", 0.546, 0.2913, 0.758], ["O", 0.6618, 0.8229, 0.9606], ["O", 0.3534, 0.6675, 0.6799], ["O", 0.4105, 0.9397, 0.8284], ["Ho", 0.7938, 0.4528, 0.9355], ["O", 0.5914, 0.5593, 0.8032], ["Ho", 0.8229, 0.6327, 0.8174], ["Ho", 0.557, 0.3661, 0.8795], ["O", 0.6297, 0.9697, 0.6608], ["O", 0.172, 0.0858, 0.6618], ["Ga", 0.6703, 0.6667, 0.9422], ["Ho", 0.9643, 0.1494, 0.7587], ["Ho", 0.5106, 0.1618, 0.8188], ["O", 0.5251, 0.026, 0.9094], ["Ho", 0.7532, 0.8764, 0.6455], ["O", 0.85, 0.7032, 0.6212], ["O", 0.3271, 0.1745, 0.9612], ["Ho", 0.7429, 0.0899, 0.6973], ["O", 0.5064, 0.5361, 0.9627], ["O", 0.519, 0.374, 0.6716], ["O", 0.558, 0.8834, 0.7191], ["O", 0.0868, 0.0571, 0.7409], ["O", 0.2853, 0.0683, 0.7988], ["O", 0.8522, 0.1654, 0.6168], ["O", 0.6049, 0.1846, 0.6845], ["O", 0.9513, 0.6273, 0.9118], ["Ho", 0.0699, 0.4453, 0.6939], ["Ho", 0.0423, 0.4839, 0.8213], ["Ho", 0.1374, 0.1665, 0.7016], ["O", 0.1922, 0.8352, 0.6196], ["O", 0.9841, 0.4773, 0.96], ["O", 0.9338, 0.7171, 0.6839], ["Ho", 0.0294, 0.3397, 0.9357], ["O", 0.841, 0.2958, 0.9069], ["Ga", 0.8733, 0.8867, 0.7922], ["O", 0.2076, 0.6317, 0.7916], ["O", 0.5108, 0.5339, 0.8651], ["O", 0.0506, 0.7255, 0.8256], ["O", 0.3514, 0.1858, 0.7104], ["O", 0.8954, 0.7557, 0.7738], ["Ho", 0.8057, 0.0708, 0.8227], ["Ho", 0.6005, 0.344, 0.7117], ["O", 0.8211, 0.6578, 0.9611], ["Ho", 0.0471, 0.7091, 0.8731], ["Ho", 0.3232, 0.8117, 0.7121], ["O", 0.622, 0.5047, 0.9171], ["Ho", 0.4946, 0.9371, 0.8704], ["O", 0.3584, 0.9323, 0.7542], ["Ho", 0.0577, 0.8577, 0.6493], ["O", 0.9996, 0.0799, 0.8017], ["O", 0.8931, 0.2846, 0.6701], ["O", 0.4879, 0.748, 0.8801], ["O", 0.4318, 0.2972, 0.8348], ["Ga", 0.7886, 0.224, 0.8723], ["O", 0.8519, 0.1579, 0.9602], ["Ho", 0.9972, 0.8136, 0.931], ["O", 0.6463, 0.3028, 0.9625], ["Ho", 0.4079, 0.8424, 0.6424], ["O", 0.5098, 0.4938, 0.6174], ["O", 0.6667, 0.1301, 0.7958], ["O", 0.765, 0.1466, 0.7416], ["Ho", 0.358, 0.5076, 0.6452], ["O", 0.9178, 0.2741, 0.8433], ["O", 0.3177, 0.6454, 0.6187], ["Ho", 0.0281, 0.1924, 0.6438], ["O", 0.1467, 0.6156, 0.7258], ["O", 0.1801, 0.3314, 0.963], ["O", 0.3976, 0.2257, 0.9055], ["O", 0.697, 0.3647, 0.6192], ["O", 0.9056, 0.0387, 0.6809], ["Ho", 0.3077, 0.1152, 0.7539], ["O", 0.2726, 0.4327, 0.8303], ["Ho", 0.3644, 0.356, 0.9362], ["Ho", 0.3541, 0.0349, 0.9316], ["O", 0.1861, 0.357, 0.6734], ["O", 0.6088, 0.8338, 0.6143], ["O", 0.4958, 0.0475, 0.6193], ["O", 0.6143, 0.6734, 0.6646], ["O", 0.1409, 0.5843, 0.8618], ["Ho", 0.5356, 0.6821, 0.7057], ["O", 0.8054, 0.6238, 0.8616], ["O", 0.7976, 0.8435, 0.8281], ["O", 0.6507, 0.5728, 0.7251], ["O", 0.8229, 0.4505, 0.7286], ["O", 0.1649, 0.8708, 0.9605], ["Ho", 0.6601, 0.0045, 0.9391], ["O", 0.2214, 0.4048, 0.9091], ["O", 0.7619, 0.9462, 0.7756], ["O", 0.1702, 0.8953, 0.9001], ["O", 0.4869, 0.9791, 0.9628], ["Ga", 0.4594, 0.4783, 0.8297], ["Ho", 0.5081, 0.4795, 0.7633], ["Ho", 0.7896, 0.33, 0.7682], ["O", 0.7212, 0.0249, 0.8649], ["Ho", 0.2345, 0.8362, 0.8005], ["O", 0.8349, 0.4529, 0.8048], ["Ho", 0.1975, 0.4992, 0.7584], ["Ho", 0.8824, 0.6667, 0.7271], ["Ho", 0.2186, 0.2184, 0.813], ["Ho", 0.6791, 0.5291, 0.645], ["Ho", 0.5876, 0.9686, 0.7616]]}, "structure_after_r2scan": {"lattice_angstrom": [[9.567, 5.524, 0.0], [-9.567, 5.524, 0.0], [0.0, 0.0, 48.35]], "sites_fractional": [["Ga", 0.0006, 0.5018, 0.5739], ["Ga", 0.1692, 0.8341, 0.5829], ["Ga", 0.9932, 0.9953, 0.5831], ["Ga", 0.1734, 0.3391, 0.5807], ["Ga", 0.335, 0.666, 0.5817], ["Ga", 0.3329, 0.1681, 0.5739], ["Ga", 0.5035, 0.5028, 0.5807], ["Ga", 0.6582, 0.8336, 0.5797], ["Ga", 0.5022, 0.008, 0.5824], ["Ga", 0.672, 0.3379, 0.5823], ["Ga", 0.837, 0.6767, 0.5833], ["Ga", 0.836, 0.1648, 0.5801], ["N", 0.1688, 0.6683, 0.5673], ["N", 0.3336, 0.0011, 0.5673], ["N", 0.1626, 0.1647, 0.5678], ["N", 0.3381, 0.503, 0.5666], ["N", 0.4924, 0.838, 0.5667], ["N", 0.5036, 0.334, 0.5672], ["N", 0.6693, 0.6694, 0.5673], ["N", 0.8323, 0.9978, 0.5668], ["N", 0.6705, 0.1713, 0.5678], ["N", 0.8349, 0.5071, 0.5677], ["N", 0.0044, 0.8366, 0.5682], ["N", 0.0033, 0.3352, 0.5669], ["Ga", 0.1692, 0.6689, 0.5265], ["Ga", 0.3337, 0.9981, 0.5266], ["Ga", 0.1638, 0.1655, 0.5266], ["Ga", 0.3345, 0.5012, 0.5268], ["Ga", 0.4988, 0.8341, 0.527], ["Ga", 0.5021, 0.3352, 0.5263], ["Ga", 0.6676, 0.6675, 0.5272], ["Ga", 0.8332, 0.999, 0.5269], ["Ga", 0.6667, 0.1667, 0.5274], ["Ga", 0.8318, 0.5016, 0.5266], ["Ga", 0.0004, 0.8338, 0.5278], ["Ga", 0.0003, 0.3321, 0.5261], ["N", 0.0, 0.5, 0.5133], ["N", 0.1667, 0.8333, 0.5133], ["N", 0.0, 0.0, 0.5133], ["N", 0.1667, 0.3333, 0.5133], ["N", 0.3333, 0.6667, 0.5133], ["N", 0.3333, 0.1667, 0.5133], ["N", 0.5, 0.5, 0.5133], ["N", 0.6667, 0.8333, 0.5133], ["N", 0.5, 0.0, 0.5133], ["N", 0.6667, 0.3333, 0.5133], ["N", 0.8333, 0.6667, 0.5133], ["N", 0.8333, 0.1667, 0.5133], ["Ga", 0.0, 0.5, 0.4729], ["Ga", 0.1667, 0.8333, 0.4729], ["Ga", 0.0, 0.0, 0.4729], ["Ga", 0.1667, 0.3333, 0.4729], ["Ga", 0.3333, 0.6667, 0.4729], ["Ga", 0.3333, 0.1667, 0.4729], ["Ga", 0.5, 0.5, 0.4729], ["Ga", 0.6667, 0.8333, 0.4729], ["Ga", 0.5, 0.0, 0.4729], ["Ga", 0.6667, 0.3333, 0.4729], ["Ga", 0.8333, 0.6667, 0.4729], ["Ga", 0.8333, 0.1667, 0.4729], ["N", 0.1667, 0.6667, 0.4596], ["N", 0.3333, 1.0, 0.4596], ["N", 0.1667, 0.1667, 0.4596], ["N", 0.3333, 0.5, 0.4596], ["N", 0.5, 0.8333, 0.4596], ["N", 0.5, 0.3333, 0.4596], ["N", 0.6667, 0.6667, 0.4596], ["N", 0.8333, 1.0, 0.4596], ["N", 0.6667, 0.1667, 0.4596], ["N", 0.8333, 0.5, 0.4596], ["N", 0.0, 0.8333, 0.4596], ["N", 1.0, 0.3333, 0.4596], ["Ga", 0.1667, 0.6667, 0.4192], ["Ga", 0.3333, 1.0, 0.4192], ["Ga", 0.1667, 0.1667, 0.4192], ["Ga", 0.3333, 0.5, 0.4192], ["Ga", 0.5, 0.8333, 0.4192], ["Ga", 0.5, 0.3333, 0.4192], ["Ga", 0.6667, 0.6667, 0.4192], ["Ga", 0.8333, 1.0, 0.4192], ["Ga", 0.6667, 0.1667, 0.4192], ["Ga", 0.8333, 0.5, 0.4192], ["Ga", 0.0, 0.8333, 0.4192], ["Ga", 1.0, 0.3333, 0.4192], ["N", 0.0, 0.5, 0.4059], ["N", 0.1667, 0.8333, 0.4059], ["N", 0.0, 0.0, 0.4059], ["N", 0.1667, 0.3333, 0.4059], ["N", 0.3333, 0.6667, 0.4059], ["N", 0.3333, 0.1667, 0.4059], ["N", 0.5, 0.5, 0.4059], ["N", 0.6667, 0.8333, 0.4059], ["N", 0.5, 0.0, 0.4059], ["N", 0.6667, 0.3333, 0.4059], ["N", 0.8333, 0.6667, 0.4059], ["N", 0.8333, 0.1667, 0.4059], ["Ga", 0.0, 0.5, 0.3654], ["Ga", 0.1667, 0.8333, 0.3654], ["Ga", 0.0, 0.0, 0.3654], ["Ga", 0.1667, 0.3333, 0.3654], ["Ga", 0.3333, 0.6667, 0.3654], ["Ga", 0.3333, 0.1667, 0.3654], ["Ga", 0.5, 0.5, 0.3654], ["Ga", 0.6667, 0.8333, 0.3654], ["Ga", 0.5, 0.0, 0.3654], ["Ga", 0.6667, 0.3333, 0.3654], ["Ga", 0.8333, 0.6667, 0.3654], ["Ga", 0.8333, 0.1667, 0.3654], ["N", 0.1667, 0.6667, 0.3522], ["N", 0.3333, 1.0, 0.3522], ["N", 0.1667, 0.1667, 0.3522], ["N", 0.3333, 0.5, 0.3522], ["N", 0.5, 0.8333, 0.3522], ["N", 0.5, 0.3333, 0.3522], ["N", 0.6667, 0.6667, 0.3522], ["N", 0.8333, 1.0, 0.3522], ["N", 0.6667, 0.1667, 0.3522], ["N", 0.8333, 0.5, 0.3522], ["N", 0.0, 0.8333, 0.3522], ["N", 1.0, 0.3333, 0.3522], ["H", 0.3333, 1.0, 0.3311], ["H", 0.1667, 0.1667, 0.3311], ["H", 0.3333, 0.5, 0.3311], ["H", 0.5, 0.8333, 0.3311], ["H", 0.6667, 0.6667, 0.3311], ["H", 0.6667, 0.1667, 0.3311], ["H", 0.8333, 0.5, 0.3311], ["H", 0.0, 0.8333, 0.3311], ["H", 1.0, 0.3333, 0.3311], ["Ga", 0.9948, 0.4933, 0.9973], ["Ga", 0.1678, 0.8387, 0.9968], ["Ga", 0.9988, 0.9979, 0.0066], ["Ga", 0.1651, 0.3297, 0.9998], ["Ga", 0.3323, 0.6654, 0.0059], ["Ga", 0.3336, 0.1656, 0.9982], ["Ga", 0.5013, 0.5019, 0.9993], ["Ga", 0.6643, 0.8277, 0.9977], ["Ga", 0.4969, 0.9991, 0.0001], ["Ga", 0.6612, 0.324, 0.999], ["Ga", 0.8283, 0.6589, 0.9992], ["Ga", 0.8353, 0.1667, 0.9981], ["N", 0.1632, 0.6666, 0.0111], ["N", 0.3309, 0.9993, 0.0133], ["N", 0.1666, 0.1643, 0.0138], ["N", 0.3321, 0.498, 0.0135], ["N", 0.5008, 0.8312, 0.0133], ["N", 0.4978, 0.3336, 0.0128], ["N", 0.6672, 0.6664, 0.0132], ["N", 0.8299, 0.9962, 0.0128], ["N", 0.6676, 0.1606, 0.0136], ["N", 0.8316, 0.4956, 0.0126], ["N", 0.9967, 0.8281, 0.0126], ["N", 0.9999, 0.3318, 0.013], ["Ga", 0.164, 0.6665, 0.0531], ["Ga", 0.333, 0.0004, 0.0531], ["Ga", 0.1688, 0.1679, 0.0541], ["Ga", 0.3336, 0.4985, 0.0541], ["Ga", 0.5019, 0.8349, 0.0539], ["Ga", 0.5001, 0.3333, 0.0529], ["Ga", 0.6669, 0.6668, 0.0532], ["Ga", 0.8309, 1.0, 0.0537], ["Ga", 0.6672, 0.1664, 0.0532], ["Ga", 0.8327, 0.4987, 0.0528], ["Ga", 0.9994, 0.8307, 0.0537], ["Ga", 0.9994, 0.3331, 0.053], ["N", 0.0, 0.5, 0.067], ["N", 0.1667, 0.8333, 0.067], ["N", 0.0, 0.0, 0.067], ["N", 0.1667, 0.3333, 0.067], ["N", 0.3333, 0.6667, 0.067], ["N", 0.3333, 0.1667, 0.067], ["N", 0.5, 0.5, 0.067], ["N", 0.6667, 0.8333, 0.067], ["N", 0.5, 0.0, 0.067], ["N", 0.6667, 0.3333, 0.067], ["N", 0.8333, 0.6667, 0.067], ["N", 0.8333, 0.1667, 0.067], ["Ga", 0.0, 0.5, 0.1074], ["Ga", 0.1667, 0.8333, 0.1074], ["Ga", 0.0, 0.0, 0.1074], ["Ga", 0.1667, 0.3333, 0.1074], ["Ga", 0.3333, 0.6667, 0.1074], ["Ga", 0.3333, 0.1667, 0.1074], ["Ga", 0.5, 0.5, 0.1074], ["Ga", 0.6667, 0.8333, 0.1074], ["Ga", 0.5, 0.0, 0.1074], ["Ga", 0.6667, 0.3333, 0.1074], ["Ga", 0.8333, 0.6667, 0.1074], ["Ga", 0.8333, 0.1667, 0.1074], ["N", 0.1667, 0.6667, 0.1207], ["N", 0.3333, 1.0, 0.1207], ["N", 0.1667, 0.1667, 0.1207], ["N", 0.3333, 0.5, 0.1207], ["N", 0.5, 0.8333, 0.1207], ["N", 0.5, 0.3333, 0.1207], ["N", 0.6667, 0.6667, 0.1207], ["N", 0.8333, 1.0, 0.1207], ["N", 0.6667, 0.1667, 0.1207], ["N", 0.8333, 0.5, 0.1207], ["N", 0.0, 0.8333, 0.1207], ["N", 1.0, 0.3333, 0.1207], ["Ga", 0.1667, 0.6667, 0.1611], ["Ga", 0.3333, 1.0, 0.1611], ["Ga", 0.1667, 0.1667, 0.1611], ["Ga", 0.3333, 0.5, 0.1611], ["Ga", 0.5, 0.8333, 0.1611], ["Ga", 0.5, 0.3333, 0.1611], ["Ga", 0.6667, 0.6667, 0.1611], ["Ga", 0.8333, 1.0, 0.1611], ["Ga", 0.6667, 0.1667, 0.1611], ["Ga", 0.8333, 0.5, 0.1611], ["Ga", 0.0, 0.8333, 0.1611], ["Ga", 1.0, 0.3333, 0.1611], ["N", 0.0, 0.5, 0.1744], ["N", 0.1667, 0.8333, 0.1744], ["N", 0.0, 0.0, 0.1744], ["N", 0.1667, 0.3333, 0.1744], ["N", 0.3333, 0.6667, 0.1744], ["N", 0.3333, 0.1667, 0.1744], ["N", 0.5, 0.5, 0.1744], ["N", 0.6667, 0.8333, 0.1744], ["N", 0.5, 0.0, 0.1744], ["N", 0.6667, 0.3333, 0.1744], ["N", 0.8333, 0.6667, 0.1744], ["N", 0.8333, 0.1667, 0.1744], ["Ga", 0.0, 0.5, 0.2149], ["Ga", 0.1667, 0.8333, 0.2149], ["Ga", 0.0, 0.0, 0.2149], ["Ga", 0.1667, 0.3333, 0.2149], ["Ga", 0.3333, 0.6667, 0.2149], ["Ga", 0.3333, 0.1667, 0.2149], ["Ga", 0.5, 0.5, 0.2149], ["Ga", 0.6667, 0.8333, 0.2149], ["Ga", 0.5, 0.0, 0.2149], ["Ga", 0.6667, 0.3333, 0.2149], ["Ga", 0.8333, 0.6667, 0.2149], ["Ga", 0.8333, 0.1667, 0.2149], ["N", 0.1667, 0.6667, 0.2281], ["N", 0.3333, 1.0, 0.2281], ["N", 0.1667, 0.1667, 0.2281], ["N", 0.3333, 0.5, 0.2281], ["N", 0.5, 0.8333, 0.2281], ["N", 0.5, 0.3333, 0.2281], ["N", 0.6667, 0.6667, 0.2281], ["N", 0.8333, 1.0, 0.2281], ["N", 0.6667, 0.1667, 0.2281], ["N", 0.8333, 0.5, 0.2281], ["N", 0.0, 0.8333, 0.2281], ["N", 1.0, 0.3333, 0.2281], ["H", 0.3333, 1.0, 0.2492], ["H", 0.1667, 0.1667, 0.2492], ["H", 0.3333, 0.5, 0.2492], ["H", 0.5, 0.8333, 0.2492], ["H", 0.6667, 0.6667, 0.2492], ["H", 0.6667, 0.1667, 0.2492], ["H", 0.8333, 0.5, 0.2492], ["H", 0.0, 0.8333, 0.2492], ["H", 1.0, 0.3333, 0.2492], ["O", 0.9713, 0.983, 0.6213], ["O", 0.993, 0.3269, 0.7808], ["O", 0.3138, 0.8999, 0.6758], ["O", 0.1894, 0.3397, 0.6177], ["O", 0.6177, 0.204, 0.8596], ["O", 0.4073, 0.5685, 0.7436], ["Ho", 0.3889, 0.1254, 0.6688], ["Ho", 0.2985, 0.525, 0.8732], ["O", 0.079, 0.3002, 0.7255], ["Ho", 0.7074, 0.1932, 0.6423], ["O", 0.2929, 0.2964, 0.7738], ["O", 0.7789, 0.7796, 0.9131], ["Ho", 0.6944, 0.7343, 0.8711], ["O", 0.5454, 0.2783, 0.7579], ["O", 0.6617, 0.8239, 0.9596], ["O", 0.3458, 0.6473, 0.6809], ["O", 0.4078, 0.9268, 0.8291], ["Ho", 0.7864, 0.4384, 0.9343], ["O", 0.5898, 0.54, 0.8036], ["Ho", 0.8242, 0.622, 0.8162], ["Ho", 0.5406, 0.3401, 0.88], ["O", 0.637, 0.9629, 0.6614], ["O", 0.1748, 0.0719, 0.662], ["Ga", 0.6644, 0.6564, 0.9415], ["Ho", 0.9654, 0.14, 0.7585], ["Ho", 0.507, 0.1457, 0.819], ["O", 0.5071, 0.004, 0.9094], ["Ho", 0.7539, 0.8647, 0.6471], ["O", 0.8467, 0.6996, 0.6214], ["O", 0.3251, 0.1683, 0.961], ["Ho", 0.7505, 0.0848, 0.6974], ["O", 0.5015, 0.5308, 0.9618], ["O", 0.5309, 0.3582, 0.6713], ["O", 0.5581, 0.868, 0.7192], ["O", 0.0908, 0.0488, 0.7412], ["O", 0.2859, 0.0531, 0.7988], ["O", 0.8553, 0.1686, 0.6174], ["O", 0.6132, 0.1738, 0.6857], ["O", 0.9494, 0.6106, 0.911], ["Ho", 0.087, 0.4375, 0.6935], ["Ho", 0.0395, 0.4746, 0.8209], ["Ho", 0.1381, 0.1527, 0.7015], ["O", 0.1884, 0.8334, 0.62], ["O", 0.9813, 0.4705, 0.9597], ["O", 0.9175, 0.7113, 0.6829], ["Ho", 0.0266, 0.3341, 0.9356], ["O", 0.8263, 0.2732, 0.908], ["Ga", 0.8649, 0.8749, 0.792], ["O", 0.2077, 0.6181, 0.7919], ["O", 0.5125, 0.5172, 0.8655], ["O", 0.0506, 0.7087, 0.8243], ["O", 0.3539, 0.1751, 0.7105], ["O", 0.8817, 0.7406, 0.7734], ["Ho", 0.8058, 0.0652, 0.8221], ["Ho", 0.6027, 0.3318, 0.7121], ["O", 0.814, 0.6456, 0.9607], ["Ho", 0.044, 0.6975, 0.8722], ["Ho", 0.3265, 0.7993, 0.7128], ["O", 0.6129, 0.4764, 0.9178], ["Ho", 0.4945, 0.922, 0.87], ["O", 0.3599, 0.9202, 0.7542], ["Ho", 0.0493, 0.8509, 0.6485], ["O", 0.9974, 0.0689, 0.8014], ["O", 0.9016, 0.2772, 0.6707], ["O", 0.4838, 0.7312, 0.8776], ["O", 0.4262, 0.2768, 0.8359], ["Ga", 0.7835, 0.2108, 0.8722], ["O", 0.851, 0.1545, 0.9605], ["Ho", 0.9867, 0.7944, 0.9296], ["O", 0.6499, 0.2921, 0.9629], ["Ho", 0.4201, 0.8405, 0.6434], ["O", 0.5078, 0.4852, 0.6178], ["O", 0.6654, 0.1203, 0.7958], ["O", 0.7667, 0.1399, 0.7414], ["Ho", 0.3575, 0.5028, 0.6449], ["O", 0.913, 0.2652, 0.8435], ["O", 0.3229, 0.6461, 0.6193], ["Ho", 0.0267, 0.1861, 0.6443], ["O", 0.1517, 0.6016, 0.7259], ["O", 0.1765, 0.3265, 0.9628], ["O", 0.378, 0.2069, 0.9055], ["O", 0.7021, 0.3615, 0.6197], ["O", 0.9108, 0.0312, 0.6809], ["Ho", 0.3095, 0.1041, 0.7542], ["O", 0.2707, 0.4125, 0.8311], ["Ho", 0.3582, 0.3469, 0.9357], ["Ho", 0.3387, 0.0196, 0.9308], ["O", 0.1937, 0.3433, 0.6733], ["O", 0.6143, 0.8297, 0.6153], ["O", 0.5018, 0.0419, 0.6203], ["O", 0.6042, 0.6602, 0.6644], ["O", 0.139, 0.5723, 0.8614], ["Ho", 0.5281, 0.6648, 0.7063], ["O", 0.8177, 0.6307, 0.8603], ["O", 0.7887, 0.8355, 0.8276], ["O", 0.6437, 0.5584, 0.7248], ["O", 0.8196, 0.4465, 0.7301], ["O", 0.1538, 0.863, 0.9601], ["Ho", 0.653, 0.0082, 0.9397], ["O", 0.219, 0.3986, 0.9092], ["O", 0.7613, 0.9411, 0.7749], ["O", 0.1582, 0.8814, 0.8999], ["O", 0.4794, 0.9753, 0.9631], ["Ga", 0.458, 0.4592, 0.8302], ["Ho", 0.5063, 0.4634, 0.7636], ["Ho", 0.7878, 0.3201, 0.7684], ["O", 0.7177, 0.0134, 0.8642], ["Ho", 0.2377, 0.8235, 0.8004], ["O", 0.833, 0.4409, 0.8052], ["Ho", 0.1949, 0.4885, 0.7583], ["Ho", 0.87, 0.6574, 0.7266], ["Ho", 0.2171, 0.2002, 0.813], ["Ho", 0.6776, 0.5225, 0.6454], ["Ho", 0.5906, 0.9647, 0.7608]]}, "definitions": "The barrier for holes is the channel's valence edge less the insulator's, and that for electrons is the insulator's conduction edge less the channel's. By our own rule, the glass's valence edge passes over one filled level for every 20 anions, which in oxides usually puts it 0.2 to 0.7 eV under the highest, and with nitrogen can put it further. Its conduction edge passes over up to as many empty levels that are spread over fewer than ten atoms.", "run_times": ["r²SCAN and HSE06 on the channel's crystal in our DFT code (4 atoms): 11 s on 16 vCPUs (Intel Xeon).", "melt, quench and vibrations of the glass with PET-MAD, 6 runs (100 atoms): 1,534 to 1,810 s each on 4 vCPUs (AMD EPYC).", "r²SCAN relaxation of the glass in our DFT code, 6 runs (100 atoms): 187 to 495 s each on 16 vCPUs (AMD EPYC, Intel Xeon).", "levels of the glass in our DFT code, once with HSE06 and twice with dielectric-dependent PBE0, 6 runs (100 atoms): 275 to 605 s each on 16 vCPUs (AMD EPYC, Intel Xeon).", "melt and quench of the insulator on the channel with PET-MAD, 10 runs (282 atoms): 1,036 to 2,032 s each on 16 vCPUs (AMD EPYC, Intel Xeon).", "r²SCAN relaxation of the stack in our DFT code, 10 runs (372 atoms): 515 to 974 s each on 16 vCPUs (Intel Xeon)."]}